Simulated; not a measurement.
{"formula": "V5Mo4Al", "space_group": "P4/mmm", "property": "magnetic moments under pressure", "method": {"name": "r²SCAN, from cells of slightly less and more volume with the shape and atoms relaxed, at 0 K", "program": "dft", "known_error": "In our tests of r²SCAN on three strongly magnetic metals, the net moment's fall with pressure was within 12% of the measured one in two of them, but three times too small in YFe₂, and in 29 crystals whose d ln m/d ln V was 1 or more, another meta-GGA found no magnetic order in half, and typically differed by a factor of two in the rest."}, "caution": "The crystal's structure or ground state is in some doubt; see the notes after the results.", "structure": {"cell": {"a": 3.094, "c": 15.016}, "sites": [["V", "1a", 0, 0, 0], ["V", "2g", 0, 0, 0.2008], ["V", "2g", 0, 0, 0.3965], ["Mo", "2h", 0.5, 0.5, 0.1014], ["Mo", "2h", 0.5, 0.5, 0.3047], ["Al", "1d", 0.5, 0.5, 0.5]], "relaxed_in": "r²SCAN", "starting_structure": "a calculated one from the Alexandria database"}, "values": {"log_moment_slope_with_log_volume": 7.36, "hydrostatic_bulk_modulus_GPa": 198}, "ground_state": {"method": "r²SCAN", "program": "dft", "energy_above_hull_meV_per_atom": 33, "magnetic_order": "antiferromagnetic"}, "notes_on_the_results": {"notes": ["With 2% less and more volume (steps of 0.02 in ln V), and the shape and atoms relaxed, in the same magnetic order, the pressure changes by +4.14 and −3.79 GPa, which is a bulk modulus of 198 GPa. Each 1% of volume changes a by 0.29% and c by 0.42%.", "The integral of the spin density's size, which is 0.27 μB per atom, changes by −15.51% when squeezed and by +13.94% when stretched, so d ln m/d ln V is 7.36.", "The remaining notes are on the crystal's structure and ground state.", "DFT often gives a metal weak moments that the real one lacks, so this one's may not be real."]}, "run_times": {"this_property": ["r²SCAN relaxation in a fixed cell, 5 runs (10 atoms, 676 k-points, spin-polarised): from 27 s (2 steps) to 53 s (4 steps) on 16 vCPUs (AMD EPYC), summing to 3.5 min."]}}